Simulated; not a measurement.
{"formula": "C16H20N2O", "space_group": "C2", "property": "effective masses", "method": {"name": "r²SCAN+rVV10 without spin–orbit coupling or phonons, as the bare bands' conductivity masses, averaged over each edge's carriers at 300 K", "program": "The DFT code and BoltzTraP2 26.3.1"}, "notes": ["A carrier's mass is the harmonic mean over directions.", "The distance to the next band is the least at one k-point, among the states within 0.1 eV of the edge.", "A density-of-states mass gives the effective density of states at 300 K, and can lie under the conductivity mass where a band isn't parabolic.", "Values are capped at 50 mₑ. A heavier mass is only rough, and the interpolation's noise can make it far too light.", "Coordinates of k are in the reciprocal axes of the conventional cell.", "The remaining notes are on the crystal's structure and ground state.", "In a crystal of molecules, the gap in r²SCAN+rVV10 was typically 35 to 45% narrower than by G₀W₀ in our tests."], "caution": "Some of these results are doubtful; see the notes after them.", "values": {"electron_mass_mₑ": 2.8, "electron_masses_by_direction_mₑ": {"along b": 0.94, "at 3° from a": 41, "at 3° from the normal to the ab plane": "over 50"}, "electron_density_of_states_mass_mₑ": 4.5, "effective_density_of_conduction_states_at_300_K_per_cm3": 2.4e+20, "conduction_bottom_at": "zone-boundary point k = (1, 0, −0.5)", "distance_to_the_next_conduction_band_eV": 0.03, "hole_mass_mₑ": 40, "hole_masses_by_direction_mₑ": {"along b": 16, "at 12° from the normal to the ab plane": "over 50", "at 12° from a": "over 50"}, "hole_density_of_states_mass_mₑ": 14, "effective_density_of_valence_states_at_300_K_per_cm3": 1.3e+21, "valence_top_at": "Γ", "distance_to_the_next_valence_band_eV": 0.0}, "structure": {"cell": {"a": 19.794, "b": 4.815, "c": 16.442, "beta": 117.28}, "sites": [["C", "4c", 0.0014, 0.0129, 0.2569], ["C", "4c", -0.0036, 0.7644, 0.1384], ["C", "4c", 0.0315, 1, 0.84], ["C", "4c", 0.0482, 0.785, 0.2919], ["C", "4c", 0.0672, 0.7913, 0.4531], ["C", "4c", 0.099, 0.7014, 0.3886], ["C", "4c", 0.1311, 0.2978, 0.0716], ["C", "4c", 0.1474, 0.2751, 0.6961], ["C", "4c", 0.1609, 0.1021, 0.141], ["C", "4c", 0.1794, 0.8221, 0.4211], ["C", "4c", 0.1783, 0.4356, 0.0428], ["C", "4c", 0.2146, 0.6761, 0.8462], ["C", "4c", 0.2145, 0.7111, 0.3634], ["C", "4c", 0.2327, 0.3227, 0.7415], ["C", "4c", 0.2385, 0.039, 0.1832], ["C", "4c", 0.2446, 0.8737, 0.9158], ["H", "4c", 0.0141, 0.6781, 0.9268], ["H", "4c", 0.008, 0.1715, 0.7031], ["H", "4c", 0.0106, 0.7046, 0.4318], ["H", "4c", 0.0626, 0.0175, 0.4546], ["H", "4c", 0.0712, 0.145, 0.8884], ["H", "4c", 0.0725, 0.457, 0.2242], ["H", "4c", 0.0705, 0.3406, 0.0394], ["H", "4c", 0.1046, 0.7223, 0.5228], ["H", "4c", 0.1045, 0.4746, 0.3909], ["H", "4c", 0.1301, 0.197, 0.746], ["H", "4c", 0.1161, 0.4665, 0.6661], ["H", "4c", 0.1321, 0.1198, 0.6422], ["H", "4c", 0.1236, -0.004, 0.1629], ["H", "4c", 0.1553, 0.5899, 0.9889], ["H", "4c", 0.1541, 0.6332, 0.8149], ["H", "4c", 0.1762, 0.0487, 0.4176], ["H", "4c", 0.2151, 0.7629, 0.4924], ["H", "4c", 0.2075, 0.9809, 0.9376], ["H", "4c", 0.2346, 0.1044, 0.3347], ["H", "4c", 0.2605, 0.125, 0.771], ["O", "4c", 0.2158, 0.4574, 0.3508], ["N", "4c", 0.045, 0.6382, 0.2188], ["N", "4c", 0.241, 0.8987, 0.3253]], "relaxed_in": "r²SCAN+rVV10", "starting_structure": "a measured one from the Crystallography Open Database"}, "ground_state": {"method": "r²SCAN+rVV10", "program": "dft", "energy_above_hull_meV_per_atom": 127, "magnetic_order": "none"}, "notes_on_the_results": {"notes": ["Electrons, whose edge lies at the zone-boundary point k = (1, 0, −0.5): 0.94 mₑ along b, 40.9 at 3° from a and 340 at 3° from the normal to the ab plane, with a harmonic mean of 2.75. Their density-of-states mass, with all bands and valleys, is 4.47 mₑ. At the edge's own wavevector, the next band lies 0.07 eV higher. Among the states within 0.1 eV of the edge, that vertical distance falls to about 0.03 eV.", "The valence band comes within 0.02 eV of its top at the zone-boundary point k = (1, 0, −0.5) too.", "Holes, whose edge lies at Γ: 16.3 mₑ along b, 90 at 12° from the normal to the ab plane and 590 at 12° from a, with a harmonic mean of 40.5. Their band comes within 0.02 eV of that edge at the zone-boundary point k = (1, 0, −0.5), where the gap counts as direct. Their density-of-states mass, with all bands and valleys, is 13.8 mₑ. At the edge's own wavevector, the next band lies 0.03 eV lower. Among the states within 0.1 eV of the edge, that vertical distance falls to zero.", "The remaining notes are on the crystal's structure and ground state.", "The crystal's relaxation moved far from the starting structure.", "Its volume ends 6% smaller than in the measured structure from which it began. The calculation leaves out thermal and zero-point expansion."], "on_the_method": {"known_error": "We have no test on crystals of molecules or on bands as narrow as its holes', whose masses depend strongly on the functional, and whose real carriers often hop as small polarons."}}, "run_times": {"this_property": ["r²SCAN+rVV10 single point with band energies, 5 runs (78 atoms, 24 k-points): from 36 s (bands at 35 k-points) to 5.3 min (bands at 320 k-points) on 16 vCPUs (Intel Xeon), summing to 13 min.", "BoltzTraP2, band interpolation and Boltzmann transport (78 atoms, 5 bands, 416 irreducible k-points): 3 s on 4 vCPUs (AMD EPYC).", "Together these used 3.4 vCPU-hours."]}}